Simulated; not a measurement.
{"formula": "Na3Y3TeS8", "space_group": "R-3m", "property": "effective masses", "method": {"name": "r²SCAN without spin–orbit coupling or phonons, as the bare bands' conductivity masses, averaged over each edge's carriers at 300 K", "program": "The DFT code and BoltzTraP2 26.3.1", "known_error": "In our tests against HSE06 with spin–orbit coupling, r²SCAN's mean masses were 8% off for the electrons of 12 semiconductors and 13% off for the holes of nine, which were mostly too light."}, "notes": ["A carrier's mass is the harmonic mean over directions.", "The distance to the next band is the least at one k-point, among the states within 0.1 eV of the edge.", "Spin–orbit coupling on its heavy atoms can change the masses markedly.", "Coordinates of k are in the reciprocal axes of the conventional cell.", "The remaining notes are on the crystal's structure and ground state.", "The gap in r²SCAN is typically 20 to 30% too narrow, by our tests."], "structure": {"cell": {"a": 7.916, "c": 19.947}, "sites": [["Na", "9d", 0.5, 0, 0.5], ["Y", "9e", 0.5, 0, 0], ["Te", "3a", 0, 0, 0], ["S", "6c", 0, 0, 0.2577], ["S", "18h", 0.1621, 0.8379, 0.0744]], "relaxed_in": "r²SCAN", "starting_structure": "a calculated one from the Alexandria database"}, "values": {"electron_mass_mₑ": 0.49, "electron_masses_by_direction_mₑ": {"in the ab plane": 0.4, "along c": 0.93}, "electron_density_of_states_mass_mₑ": 1.2, "effective_density_of_conduction_states_at_300_K_per_cm3": 3.2e+19, "conduction_bottom_at": "zone-boundary point k = (0.5, 0, 0.5)", "distance_to_the_next_conduction_band_eV": 0.61, "hole_mass_mₑ": 1.1, "hole_masses_by_direction_mₑ": {"in the ab plane": 0.78, "along c": 4.2}, "hole_density_of_states_mass_mₑ": 5.3, "effective_density_of_valence_states_at_300_K_per_cm3": 3e+20, "valence_top_at": "near k = (0.2, 0.4, 1)", "distance_to_the_next_valence_band_eV": 0.72}, "ground_state": {"method": "r²SCAN", "program": "dft", "energy_above_hull_meV_per_atom": 17, "magnetic_order": "none"}, "run_times": {"this_property": ["r²SCAN single point with band energies (15 atoms, 3×3×3 k-mesh, bands at 28 k-points): 9 s on 4 vCPUs (Intel Xeon).", "r²SCAN single point with band energies, 4 runs (15 atoms, 3×3×3 k-mesh): from 8 s (bands at 255 k-points) to 23 s (bands at 320 k-points) on 16 vCPUs, summing to 58 s.", "BoltzTraP2, band interpolation and Boltzmann transport (15 atoms, 4 bands, 423 irreducible k-points): 5 s on 4 vCPUs (Intel Xeon).", "Together these used 16 vCPU-minutes."]}}